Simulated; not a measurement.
{"formula": "SmBrClF", "space_group": "R3m", "property": "one free layer's structure and bands, and the energy to peel it off the crystal", "method": {"name": "r²SCAN+rVV10, with HSE06 for the gap that is marked so", "program": "our DFT code", "known_error": "In our tests its exfoliation energies lay within the wide scatter of measurements for three crystals and 35% under the one measurement for a fourth, the gaps of 11 monolayers were on average a fifth narrower than tunnelling spectra give on a substrate (which itself narrows them), and the ionisation energies of three dichalcogenides were within 0.15 eV of the usual values on a substrate, so that with the narrow gaps their affinities came out 0.4 to 0.6 eV too large, while wide-gap BN's ionisation energy was 1.5 eV too small. Those tests were all without HSE06."}, "notes": ["The layer is polar, so its ionisation energies and affinities are for its lower face and then its upper one, by the heights in its structure.", "The band edges leave out the 4f levels of Sm, which may really lie in the gap and set the ionisation energy or the affinity.", "The layer's values leave out spin–orbit coupling.", "The shortest contact between the crystal's layers is Br–Cl.", "The layer was relaxed with about 14 Å of vacuum between its images, keeping its symmetry, and wasn't tested for distortions or unstable vibrations. Its cell is converged to about 0.3% by its stress, with any steps made between relaxations in fixed cells.", "The space group and the ground state are the bulk crystal's, as are the sizes of the errors in the later notes, though their warnings about the method hold for the layer too.", "The remaining notes are on the crystal's structure and ground state.", "Sm is calculated as trivalent, with its 4f electrons held in the core, so their moment and levels are left out. Its PAW file is pslibrary's, regenerated with an added f projector that was set by agreement with VASP.", "Sm's empty 4f level may really lie below the conduction band, and narrow the gap.", "The gap in r²SCAN+rVV10 is usually too narrow, unless a real 4f level lies inside it."], "caution": "Some of these results are doubtful; see the notes after them.", "values": {"exfoliation_energy_meV_per_Å2": 12.1, "exfoliation_energy_meV_per_atom": 42, "layer_band_gap_eV": 4.62, "layer_gap_is_direct": true, "layer_valence_top_at": "Γ", "layer_conduction_bottom_at": "Γ", "layer_band_gap_hse06_eV": 5.36, "layer_ionisation_energy_eV": [8.03, 7.97], "layer_electron_affinity_eV": [3.4, 3.35], "layer_step_in_vacuum_level_eV": 0.05, "layer_magnetic_order_without_4f_moments": "none", "layer_thickness_between_outermost_nuclei_Å": 3.71, "layer_strain_when_freed_percent": 0.0, "layer_spacing_in_the_crystal_Å": 6.71, "shortest_contact_between_layers_Å": 3.8}, "structure": {"free_layer": {"layer_group_in_its_standard_setting": "p3m1", "cell": {"a": 4.017, "b": 4.017, "gamma": 120.0}, "columns": ["element", "x", "y", "height_Å"], "atoms": [["Sm", 0.0, 0.0, 0.11], ["Br", 0.3333, 0.6667, -1.853], ["Cl", 0.3333, 0.6667, 1.853], ["F", 0.6667, 0.3333, 0.117]], "relaxed_in": "r²SCAN+rVV10"}, "bulk_crystal": {"cell": {"a": 4.017, "c": 20.129}, "sites": [["Sm", "3a", 0, 0, 0], ["Br", "3a", 0, 0, 0.2358], ["Cl", "3a", 0, 0, 0.4196], ["F", "3a", 0, 0, 0.6669]], "relaxed_in": "r²SCAN+rVV10", "starting_structure": "a calculated one from the Alexandria database"}}, "ground_state": {"method": "r²SCAN+rVV10", "program": "our DFT code", "energy_above_hull_meV_per_atom": 11, "magnetic_order_without_4f_moments": "none"}, "notes_on_the_results": {"notes": ["Where the edges lie is less sure than the gap, since other valleys may come close.", "In HSE06, by our DFT code, at the same positions and without spin–orbit coupling or a dipole correction, the layer's gap is 5.36 eV, direct or nearly so. The crystal's gap in HSE06 is 5.23 eV."]}, "run_times": {"this_property": ["Our DFT code, r²SCAN+rVV10 single point, 6 runs (4 atoms): from 5 s (36 k-points, cell with vacuum) to 10 s (144 k-points) on 4 vCPUs (Intel Xeon), summing to 42 s.", "Our DFT code, r²SCAN+rVV10 relaxation in a fixed cell, 2 runs (4 atoms, 36 k-points, cell with vacuum, 4 steps): 9 to 11 s each on 4 vCPUs (Intel Xeon).", "Our DFT code, r²SCAN+rVV10 single point with band energies, 2 runs (4 atoms, 36 k-points, cell with vacuum): 8 s (bands at 17 k-points) and 12 s (bands at 59 k-points) on 4 vCPUs (Intel Xeon).", "Our DFT code, HSE06 single point with band energies, 2 runs (4 atoms, bands at 1 k-point): 16 s (64 k-points) and 36 s (36 k-points, cell with vacuum) on 16 vCPUs (Intel Xeon).", "Together these used 19 vCPU-minutes."]}}